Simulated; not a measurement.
{"formula": "Zr3AuZn8", "space_group": "R3m", "property": "plasma frequency and Fermi velocity", "method": {"name": "r²SCAN", "program": "The DFT code and BoltzTraP2 26.3.1", "known_error": "In our tests on 28 metals, its plasma frequencies missed the measured ones by 13% in the median and were mostly too high, most of all in the magnets Fe and FeSn, at 1.7 and 2.6 times the measured."}, "notes": ["BoltzTraP2 interpolated the bands from 826 irreducible k-points. The sums over the Fermi surface are at 300 K, without spin–orbit coupling. The plasma frequency is Drude's, unscreened. All electrons are taken to have one mean free path λ, which isn't calculated. Correlations that make electrons heavier are left out.", "These are the figures of the magnetic order that is given, and can change much with that order.", "The remaining notes are on the crystal's structure and ground state.", "r²SCAN can give a metal moments that are too large, or that the real one lacks, and can choose the wrong order."], "structure": {"cell": {"a": 5.135, "c": 25.327}, "sites": [["Zr", "3a", 0, 0, 0], ["Zr", "3a", 0, 0, 0.1266], ["Zr", "3a", 0, 0, 0.5051], ["Au", "3a", 0, 0, 0.6279], ["Zn", "3a", 0, 0, 0.315], ["Zn", "3a", 0, 0, 0.8144], ["Zn", "9b", 0.1651, 0.8349, 0.3984], ["Zn", "9b", 0.1663, 0.8337, 0.8974]], "relaxed_in": "r²SCAN", "starting_structure": "a calculated one from the Alexandria database"}, "values": {"plasma_frequency_eV": 1.95, "rms_fermi_velocity_1e5_m_per_s": 2.13, "resistivity_times_mean_free_path_1e-16_ohm_m2": 30.0, "lowest_plasma_frequency_eV": 1.63, "highest_plasma_frequency_eV": 2.09, "resistivity_times_mean_free_path_along_best_axis_1e-16_ohm_m2": 26.3, "resistivity_times_mean_free_path_along_worst_axis_1e-16_ohm_m2": 41.9, "spin_polarisation_of_current_percent": -45}, "ground_state": {"method": "r²SCAN", "program": "dft", "energy_above_hull_meV_per_atom": 53, "magnetic_order": "ferromagnetic"}, "notes_on_the_results": {"notes": ["The plasma frequency is 2.09 eV in the ab plane and 1.63 along c, with a root mean square of 1.95.", "The resistivity times λ is 26.3 × 10⁻¹⁶ Ω m² in the ab plane and 41.9 along c, with a harmonic mean of 30.0.", "The mean plasma frequency is 1.02 eV for the majority spin and 1.66 eV for the minority spin, which add in squares. In these sums the two spins have 0.21 and 0.30 states per eV and atom, with root-mean-square velocities of 1.73 and 2.38 × 10⁵ m/s. With one relaxation time, the current's spin polarisation is 45%, in favour of the minority spin."]}, "run_times": {"this_property": ["r²SCAN single point with band energies, 7 runs (12 atoms, 512 k-points, spin-polarised): from 27 s (bands at 58 k-points) to 2.7 min (bands at 826 k-points) on 16 vCPUs (AMD EPYC), summing to 9.2 min.", "BoltzTraP2, band interpolation and Boltzmann transport, 4 runs (12 atoms, 10 bands): from 4 s (58 irreducible k-points) to 8 s (826 irreducible k-points) on 4 vCPUs (AMD EPYC), summing to 22 s.", "Together these used 2.5 vCPU-hours."]}}